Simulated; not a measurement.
{"series": "Guests put into the same voids of amorphous TiN, in which only the guest changes", "guest": "Al", "host": "amorphous TiN", "what": "One extra Al atom, put in turn into each cell's roomiest void and the roomiest that lies 4.5 Å or more from that, and the lowest way that was found out of the place in which it comes to rest. That can be the site of a host atom, which it has pushed away. These are single hops, often uphill or with neighbours moving too, and not a path across the film.", "method": "Plane-wave PAW DFT in our DFT code, in neutral cells at the host's own lattice, with a Gaussian smearing of 0.1 eV and no vibrational terms. r²SCAN relaxed the atoms to about 0.025 eV/Å, and ran climbing-image elastic bands to 0.06, at the one k-point (¼, ¼, ¼) and without the program's default test that a top has only one unstable direction. Its energies are single points with a search for lower electronic states, on a shifted 2×2×2 mesh, with a smooth cutoff centred on 510 eV, and are extrapolated to no smearing. PBEsol and RPBE have the same structures, scaled to the host's volume in that functional, with no relaxation or search of their own, so a very low barrier can come out negative. They start from r²SCAN's state, or for a foreign guest from V to Ni afresh, with a moment on it.", "search": "The learned potential PET-MAD-S 1.6 let the guest fall, up to six times, to any lower state that it found within 2 Å or behind a barrier under 0.3 eV. It then pulled it in up to 16 directions until it rested in a well 2 Å or more away, and relaxed up to six of those paths. r²SCAN ran up to four of the lowest. From r²SCAN's start, another learned potential then made bands to up to 32 points around the guest, and r²SCAN ran up to three of the lowest. Where r²SCAN met a lower start, both searches proposed again from there, for up to six rounds in all. r²SCAN's lowest band from the last start that moves the guest 1.8 Å or more is given, with any that ends in a well preferred.", "definitions": "The solution energy is the cell's with the guest, less the host's and that of an atom of the guest's element. Where the host relaxed to a lower state once the guest was taken out, that state is the reference (host_settled_by_eV). The barrier is the path's top over its start, and the top over the element is the sum of those two. Any settling of the glass along the path counts in its top and end. An element's reference is its crystal, relaxed in each functional: face-centred cubic Al. A rate is (kT/h) exp(−barrier/kT), with that prefactor assumed, for a guest that is already at the start. It ignores the hop back, and so is no rate of diffusion. Neighbours lie within 0.45 Å of the sum of the two covalent radii. Charges and volumes are Bader's, and are null where the program warned of unstable basins at or beside the guest, and for Be, whose charges proved erratic. Moments are Hirshfeld's, and in a host that is otherwise no magnet a small one on the cell alone may be an artefact. atoms_near lists those within 3.6 Å of the guest, by their x, y and z from it in Å. band is at the one k-point, and gives each image's distance of the guest from its start in Å, and its energy in eV. Of the other bands, an unfinished one was usually stopped as too high, so its top is no saddle, and one to no well ends under 0.05 eV below its top. band's_warnings are the program's own codes. estimated_change_at_a_relaxed_volume_eV comes from the pressures and the bulk modulus, and isn't included in any value.", "lab_check": "This missed its check. It rests on three loose measurements of Cu's activation energy, with a mark of 25% on average. The last probably includes the energy of solution, and our mean top over the element is 58% under it. We found no value that we could use for amorphous Ta–N, Ta–Si–N, Ti–Si–N, W–N or a carbide. In 32 scored cases in metallic glasses the same barrier was on average 53% off, and too low in all. So these single hops' barriers and rates shouldn't be taken for those of long-range diffusion. No solution energy was checked.", "known_errors": "Sites differ, so in nitrides and carbides a case's mean solution energy has a standard error of about 0.24 eV (34% of its typical size), and its mean barrier one of 0.23 eV (18%). In other hosts those are 0.16 eV (26%) and 0.18 eV (16%). A missed path leaves a barrier too high, and a missed site leaves a solution energy too high and usually its barrier too low. A settling of the glass that no run exposed counts as binding, and leaves a solution energy too low. The later rounds of the search lowered the first round's top by over 0.1 eV in 161 of 791 voids. In 5% of hops the motion across the top is chiefly the host's, so the barrier of the guest's own step may differ. In 15 cases, a search twice as hard from another seed moved 90 solution energies by a mean of 0.24 eV (31% of their mean size): 22 down and 14 up by over 0.1 eV, and at worst by 2.0. It moved 88 barriers by a mean of 0.29 eV (22% of their mean size): 22 down and 24 up by over 0.1 eV, and at worst by 2.5. It moved those 15 cases' mean barriers by a mean of 0.16 eV (12% of their mean size). Going from the one k-point to the mesh moved 1309 barriers of voids and vacancies by a mean of 0.05 eV (5% of their mean size), and a 3×3×3 mesh then moved 16 voids' barriers by a mean of 0.02 eV (1% of their mean size). VASP's r²SCAN, on the same structures, differed from 23 barriers by a mean of 0.005 eV (0.5% of their mean size). The test of a top's order left 13 voids' barriers unchanged, 12 of them in metallic glasses. Three more, in trial cells of nitrides, gave no comparison, as the repeat found a lower start. No larger cell was tried.", "the_host": {"cells": "2 periodic cells with no surface, chosen from four or five for a low energy and no strong Bragg peak, though so small a cell can be partly ordered or demixed. Learned potentials quenched them from the melt (PET-MAD-S 1.6 at about 700 and 2000 K/ps), with springs to keep hot anions from pairing. The learned PET-MAD-S 1.6 annealed each briefly and kept whichever of 340 or more local disturbances, swaps of unlike atoms among them, lowered it, and r²SCAN relaxed it to about zero stress. Such a glass can still settle further, and a deposited film can be more porous, less pure or crystalline.", "atoms_in_a_cell": {"N": 60, "Ti": 60}, "in_r²SCAN_without_spin": {"density_g_cm3": 4.77, "one_cell's_rough_bulk_modulus_GPa": 200, "states_at_the_Fermi_level_per_eV_and_atom": 0.4, "mean_Bader_charges_e": {"N": -1.73, "Ti": 1.73}}}, "over_the_voids": {"top_over_the_element_eV": {"count": 4, "mean": {"r²SCAN": 2.13, "PBEsol": 1.8, "RPBE": 2.1}, "r²SCAN's_range": [1.76, 2.44], "r²SCAN's_standard_error": 0.15, "methods'_agreement_beyond_0.05_eV": {"on_each_member's_sign": {"agree": 4, "disagree": 0}, "on_each_pair's_order": {"agree": 5, "disagree": 0, "too_close_to_tell": 1}}}}, "voids": [{"cell": 1, "top_over_the_element_eV": {"r²SCAN": 2.29, "PBEsol": 1.96, "RPBE": 2.22}, "barrier_in_VASP_on_the_same_structures_eV": {"r²SCAN": 2.19}, "in_r²SCAN": {"start's_distance_from_the_void_Å": 0.8, "at_the_start": {"neighbours": {"N": {"count": 4, "shortest_Å": 1.9, "mean_Å": 2.0}, "Ti": {"count": 7, "shortest_Å": 2.47, "mean_Å": 2.81}}, "charge_e": 1.74, "volume_Å³": 7.6, "moment_μB": 0.0, "atoms_near": "N -0.20 -1.85 0.39; N 1.54 -0.08 -1.23; N -1.48 0.50 -1.25; N -1.58 0.29 1.38; Ti -1.27 2.10 0.35; Ti -1.78 -1.71 -0.98; Ti 1.25 -2.14 -1.16; Ti 1.62 2.12 -1.05; Ti 2.86 -0.40 0.44; Ti 1.48 1.61 2.04; Ti -1.37 -1.61 2.17; N -0.53 -1.78 -2.61; Ti -3.28 0.44 -0.08; Ti 1.39 -2.47 1.74; N 2.95 1.60 0.54; N 2.46 -0.25 2.37; Ti 0.93 -0.24 -3.32; N -0.27 3.34 -0.85; N -0.49 2.81 2.13; Ti -1.31 1.19 3.10"}, "host_atoms_displaced_over_1_Å_at_the_start": {}, "rise_in_the_cell's_pressure_on_insertion_GPa": 1.02, "estimated_change_at_a_relaxed_volume_eV": {"solution_energy": -0.02, "barrier": -0.02}, "at_the_top": {"neighbours": {"N": {"count": 4, "shortest_Å": 1.86, "mean_Å": 2.09}, "Ti": {"count": 7, "shortest_Å": 2.41, "mean_Å": 2.7}}, "charge_e": 1.67, "volume_Å³": 7.3, "moment_μB": 0.0, "atoms_near": "N 1.83 0.19 0.24; N -0.35 -1.69 1.18; N -0.54 -1.34 -1.52; N -0.19 1.22 1.94; Ti -2.08 -1.22 0.11; Ti 1.03 2.23 -0.07; Ti 0.94 -2.28 -0.40; Ti -1.83 1.57 0.84; N -2.41 0.55 -0.98; Ti 2.33 0.13 -1.74; Ti -0.92 -0.52 2.83; Ti 1.72 0.73 2.40; Ti -1.55 2.21 -1.86; N -2.73 -0.24 1.82; N -0.96 3.26 0.00; Ti -2.12 -0.78 -2.75; Ti 1.14 -2.46 2.34"}, "moving_most_across_the_top": "the guest", "at_the_end": {"neighbours": {"N": {"count": 3, "shortest_Å": 1.82, "mean_Å": 1.87}, "Ti": {"count": 8, "shortest_Å": 2.5, "mean_Å": 2.73}}, "charge_e": 1.74, "volume_Å³": 7.4, "moment_μB": 0.0}, "jump_Å": 2.88, "neighbours_left_behind": 8, "other_atoms_that_moved_over_1_Å": [], "band": [[0.0, 0.0], [0.0, 0.29], [0.2, 0.14], [0.4, 0.14], [0.6, 0.45], [1.0, 1.0], [1.5, 1.67], [2.2, 2.26], [2.7, 2.05], [2.9, 1.96]], "other_bands'_tops_eV": ["2.26", "2.52 (unfinished)", "4.33 (unfinished)"], "moved_with_spin": false, "rise_in_the_cell's_pressure_from_start_to_top_GPa": 0.35}}, {"cell": 1, "top_over_the_element_eV": {"r²SCAN": 2.44, "PBEsol": 1.97, "RPBE": 2.41}, "in_r²SCAN": {"start's_distance_from_the_void_Å": 1.2, "at_the_start": {"neighbours": {"N": {"count": 4, "shortest_Å": 1.88, "mean_Å": 1.91}, "Ti": {"count": 8, "shortest_Å": 2.57, "mean_Å": 2.86}}, "charge_e": 2.41, "volume_Å³": 4.0, "moment_μB": 0.0, "atoms_near": "N -1.32 0.38 1.29; N -0.26 -1.88 -0.11; N -1.11 0.73 -1.38; N 1.75 0.26 -0.78; Ti -0.04 -0.59 2.50; Ti 0.52 0.64 -2.49; Ti -1.62 -1.29 -1.77; Ti 1.29 -1.92 -1.46; N 0.77 2.53 1.08; Ti -2.86 0.78 -0.25; Ti 2.45 1.30 1.08; Ti -1.07 2.32 1.69; N 1.87 -0.31 2.43; Ti -0.86 2.83 -1.31; N 0.14 -1.35 -3.01; N -3.36 -1.10 -0.61"}, "host_atoms_displaced_over_1_Å_at_the_start": {"Ti": 1}, "rise_in_the_cell's_pressure_on_insertion_GPa": 1.29, "estimated_change_at_a_relaxed_volume_eV": {"solution_energy": -0.03, "barrier": 0.02}, "at_the_top": {"neighbours": {"N": {"count": 4, "shortest_Å": 1.87, "mean_Å": 1.93}, "Ti": {"count": 6, "shortest_Å": 2.58, "mean_Å": 2.72}}, "charge_e": null, "moment_μB": 0.0, "atoms_near": "N -1.10 -0.96 1.17; N 0.72 1.34 1.15; N 1.57 -0.88 -0.72; N -1.20 -0.41 -1.54; Ti -1.00 1.70 -1.66; Ti 0.31 -2.31 1.26; Ti -0.33 0.29 2.61; Ti 0.48 -0.59 -2.56; Ti 2.55 0.13 1.07; N -2.36 1.63 -0.11; Ti -2.96 -0.36 -0.53; N 0.81 1.45 -2.63; N 1.80 -1.42 2.34; Ti 1.75 2.77 -0.05; N -0.38 -3.31 -0.24; Ti -1.64 -2.45 -1.86; Ti 2.76 0.99 -2.07"}, "moving_most_across_the_top": "Ti, 2.6 Å from the guest", "at_the_end": {"neighbours": {"N": {"count": 4, "shortest_Å": 1.84, "mean_Å": 1.9}, "Ti": {"count": 6, "shortest_Å": 2.44, "mean_Å": 2.8}}, "charge_e": 2.45, "volume_Å³": 3.9, "moment_μB": 0.0}, "jump_Å": 2.79, "neighbours_left_behind": 8, "other_atoms_that_moved_over_1_Å": ["Ti 2.3", "Ti 1.5"], "band": [[0.0, 0.0], [0.5, 0.2], [0.9, 0.22], [1.0, 0.64], [1.1, 0.86], [1.2, 1.08], [1.2, 0.71], [1.1, 0.53], [1.6, 0.73], [2.3, 0.88], [2.8, 0.56]], "band's_warnings": ["neb_end_point"], "other_bands'_tops_eV": ["1.24", "1.26", "1.32", "1.79 (unfinished)", "1.81 (unfinished)"], "moved_with_spin": false, "rise_in_the_cell's_pressure_from_start_to_top_GPa": -0.37}}, {"cell": 2, "doubts": ["Some of these results are doubtful; see the notes after them."], "top_over_the_element_eV": {"r²SCAN": 2.02, "PBEsol": 1.7, "RPBE": 1.95}, "host_settled_by_eV": {"r²SCAN": 0.32}, "in_r²SCAN": {"start's_distance_from_the_void_Å": 0.3, "at_the_start": {"neighbours": {"N": {"count": 2, "shortest_Å": 1.88, "mean_Å": 1.96}, "Ti": {"count": 10, "shortest_Å": 2.66, "mean_Å": 2.98}}, "charge_e": 1.04, "volume_Å³": 11.7, "moment_μB": 0.0, "cell's_moment_μB": 0.4, "atoms_near": "N 1.65 -0.23 -0.88; N 0.27 1.86 0.80; N -1.79 -1.81 -0.04; Ti -1.78 1.87 -0.64; Ti -0.77 1.03 2.36; Ti -0.88 -2.05 1.61; N -0.67 -1.30 -2.54; Ti 2.84 0.62 0.64; Ti 1.18 2.65 -0.71; Ti 2.25 -2.11 0.21; Ti -2.49 -0.84 -1.66; Ti -2.95 -0.20 1.03; Ti -0.63 0.74 -3.00; N -0.41 2.58 -1.88; Ti 1.19 -1.93 -2.30; N -1.87 -0.72 2.64; N -2.55 1.66 1.44; N 1.05 -2.61 1.99; N 0.71 -3.32 -0.79; Ti 1.75 -0.92 2.97"}, "host_atoms_displaced_over_1_Å_at_the_start": {}, "rise_in_the_cell's_pressure_on_insertion_GPa": 0.0, "estimated_change_at_a_relaxed_volume_eV": {"solution_energy": 0.0, "barrier": -0.14}, "at_the_top": {"neighbours": {"N": {"count": 3, "shortest_Å": 1.82, "mean_Å": 1.86}, "Ti": {"count": 5, "shortest_Å": 2.42, "mean_Å": 2.73}}, "charge_e": 2.31, "volume_Å³": 4.7, "moment_μB": 0.0, "atoms_near": "N 1.09 -0.72 1.27; N -0.93 1.57 0.42; N -1.19 -1.33 -0.58; Ti -1.96 0.65 -1.25; N -0.09 1.36 -2.09; Ti 0.59 -2.52 -0.20; Ti 2.62 0.01 -0.21; N 1.58 -1.38 -1.68; Ti 0.32 2.12 1.85; Ti 1.01 0.01 -2.99; Ti -2.67 1.29 1.39; Ti -0.91 3.07 -1.19; Ti 2.25 0.06 2.66; Ti -3.17 -1.44 0.34; N 2.87 1.96 -0.44"}, "moving_most_across_the_top": "the guest", "at_the_end": {"neighbours": {"N": {"count": 5, "shortest_Å": 1.86, "mean_Å": 2.02}, "Ti": {"count": 6, "shortest_Å": 2.37, "mean_Å": 2.77}}, "charge_e": 2.44, "volume_Å³": 3.7, "moment_μB": 0.0}, "jump_Å": 2.62, "neighbours_left_behind": 8, "other_atoms_that_moved_over_1_Å": [], "band": [[0.0, 0.0], [0.5, 0.08], [0.7, 0.14], [0.8, 0.15], [0.8, 0.13], [0.8, 0.49], [0.9, 0.79], [1.1, 1.01], [1.7, 1.88], [2.2, 2.16], [2.6, 2.1]], "other_bands'_tops_eV": ["2.16", "2.16", "2.41 (unfinished)", "2.42 (unfinished)", "2.98 (unfinished)", "3.28 (unfinished)"], "moved_with_spin": false, "rise_in_the_cell's_pressure_from_start_to_top_GPa": 1.82}, "notes_on_the_results": {"doubts": ["The host settled by 0.3 eV around this guest, so its cell is no longer quite the one that other guests met."]}}, {"cell": 2, "doubts": ["Some of these results are doubtful; see the notes after them."], "top_over_the_element_eV": {"r²SCAN": 1.76, "PBEsol": 1.56, "RPBE": 1.83}, "in_r²SCAN": {"start's_distance_from_the_void_Å": 1.7, "at_the_start": {"neighbours": {"N": {"count": 4, "shortest_Å": 1.91, "mean_Å": 1.94}, "Ti": {"count": 9, "shortest_Å": 2.78, "mean_Å": 2.9}}, "charge_e": 2.13, "volume_Å³": 5.4, "moment_μB": 0.0, "cell's_moment_μB": 0.4, "atoms_near": "N 1.83 0.50 -0.22; N -1.38 -0.78 -1.08; N -0.94 0.04 1.69; N -0.24 1.97 -0.33; Ti -1.57 1.94 1.22; Ti -0.19 -1.76 2.15; Ti -0.54 -2.68 -0.56; Ti 1.19 1.81 -1.80; Ti 2.33 -1.57 0.23; Ti -2.71 -0.40 0.74; Ti 1.30 2.29 1.17; N 1.22 -2.34 -1.16; Ti -1.70 1.99 -1.77; Ti -0.93 -0.51 -3.01; N 1.72 0.95 2.62; N -0.30 1.30 -3.08; N -3.11 1.44 -0.03; Ti -0.14 0.72 3.47; N 1.72 -2.38 2.02"}, "host_atoms_displaced_over_1_Å_at_the_start": {"Ti": 1}, "rise_in_the_cell's_pressure_on_insertion_GPa": 1.5, "estimated_change_at_a_relaxed_volume_eV": {"solution_energy": -0.04, "barrier": -0.02}, "at_the_top": {"neighbours": {"N": {"count": 4, "shortest_Å": 1.91, "mean_Å": 1.97}, "Ti": {"count": 7, "shortest_Å": 2.74, "mean_Å": 2.86}}, "charge_e": 2.11, "volume_Å³": 5.6, "moment_μB": 0.0, "cell's_moment_μB": 0.7, "atoms_near": "N -1.09 -0.83 -1.34; N -1.04 0.02 1.66; N 1.92 0.53 -0.19; N -0.20 1.96 -0.33; Ti -0.44 -2.64 -0.59; Ti -1.64 1.84 1.21; Ti -0.18 -1.72 2.16; Ti 1.33 1.78 -1.80; Ti 2.47 -1.48 0.30; Ti 1.30 2.32 1.16; N 1.38 -2.33 -1.10; Ti -1.59 2.02 -1.80; N 1.69 0.96 2.61; Ti -0.78 -0.42 -3.17; N -0.14 1.37 -3.10; N -3.13 1.55 -0.40; Ti -0.10 0.73 3.45; N 1.71 -2.41 2.05"}, "moving_most_across_the_top": "Ti, 3.8 Å from the guest", "at_the_end": {"neighbours": {"N": {"count": 4, "shortest_Å": 1.88, "mean_Å": 1.97}, "Ti": {"count": 8, "shortest_Å": 2.57, "mean_Å": 2.87}}, "charge_e": 2.35, "volume_Å³": 4.3, "moment_μB": 0.0, "cell's_moment_μB": 0.5}, "jump_Å": 2.55, "neighbours_left_behind": 6, "other_atoms_that_moved_over_1_Å": ["Ti 2.2", "Ti 1.9"], "band": [[0.0, 0.0], [0.0, 0.09], [0.1, 1.08], [0.1, 0.13], [0.1, -0.09], [0.2, -0.17], [0.4, 0.2], [1.3, 0.27], [1.9, 0.55], [2.1, 0.09], [2.5, -0.33]], "other_bands'_tops_eV": ["1.08", "2.23 (unfinished)", "3.03 (unfinished)"], "moved_with_spin": false, "rise_in_the_cell's_pressure_from_start_to_top_GPa": 0.27}, "notes_on_the_results": {"doubts": ["The motion across the top is chiefly that of other atoms, so the barrier of the hopping atom's own step may differ."]}}], "run_times": ["a search for paths on the learned potential PET-MAD-S 1.6 (121 atoms): 6,647 s on 16 vCPUs (AMD EPYC).", "r²SCAN relaxations and elastic bands in our DFT code, for a guest in a void, 10 runs (121 atoms): 32 to 99 s each on one H200.", "searches for saddles and their ends with a learned potential, and not DFT, 5 runs (121 atoms): 35 to 243 s each on one shared H100.", "searches for lower electronic states, and single points in r²SCAN, PBEsol and RPBE, in our DFT code, 7 runs (120 to 121 atoms): 33 to 163 s each on one H200.", "a search for paths on the learned potential PET-MAD-S 1.6 (121 atoms): 3,882 s on 4 vCPUs (AMD EPYC).", "r²SCAN relaxation of an element's crystal in our DFT code (1 atoms): 6 s on 8 vCPUs (AMD EPYC).", "PBEsol relaxation of an element's crystal in our DFT code (1 atoms): 5 s on 8 vCPUs (AMD EPYC).", "RPBE relaxation of an element's crystal in our DFT code (1 atoms): 6 s on 8 vCPUs (AMD EPYC)."]}